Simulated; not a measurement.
{"material": "amorphous SiO₂/largely crystalline HfO₂ with an oxide layer of 75% Eu and 25% La", "family": "dipole layers between amorphous silica and largely crystalline hafnia", "design": {"dopant": "Eu", "codopant": "La", "share": 25}, "added_cations_1e14_per_cm2": {"Eu": 5.44, "La": 1.81}, "method": "Learned potentials made this structure. NEP89 quenched the two films, and PET-MAD relaxed them, and then, with every mass set to 25 u, melted the middle of the stack at 5000 K, held it at 3200 K for 4.5 ps, cooled it to 1400 K in 9 ps and then to 100 K, and relaxed it. r²SCAN in VASP at 420 eV (PAW, Γ point, dipole correction) then relaxed it for up to 12 steps, towards 0.12 eV/Å. Atoms tagged 0 stayed where the potentials put them, and those tagged 2 moved as one body. A threshold shift is the vacuum step of a blank, which is the same stack with a layer of HfO₂, less this stack's. The learned potential is poor for open 4f shells, so it melted Y in place of Eu, and only the DFT relaxation tells the two apart. There Eu is trivalent, with its 4f electrons held in the core, so their levels are left out of the gap. Our DFT code has no PAW file of Eu, Gd or Yb with 4f in the core, so VASP calculated these cells. The undoped ones are our DFT code's.", "check_against_measurements": "This method missed its check: for six elements, differences between mean shifts were 0.32 V off, where 0.25 was allowed and predicting no change gives 0.44. That supports a large change's direction, and not its size. The other quantities are unchecked. No measured shift was compared for Eu.", "limits": "There is no silicon channel, gate metal or fixed charge, and the layer was put at the interface by hand. The potentials have no explicit long-range electrostatics. PET-MAD's energies favour large dipoles more than r²SCAN's do, so it probably exaggerates differences between layers. The slab's free faces can set its gap. The melt's height is fixed by an assumed volume for each oxide, which the added thickness mostly repeats.", "note": "This is one small glass. Its step scatters from glass to glass by 0.6 to 1.2 V, depending on the layer, so only the mean of many is a prediction. A state's shares are of its weight inside VASP's PAW spheres, and another division would give other shares.", "zero_of_the_shifts": "The blank only adds HfO₂ to HfO₂, which should shift nothing, yet its vacuum step lies 0.26 ± 0.05 V from that of the stack with no layer, for an unknown cause. So the zero of these shifts is unsure by about that much, and those from the blank were mostly more negative than the measured ones.", "threshold_shift_of_all_cells_V": {"mean": -0.453, "standard_error": 0.068, "cells": 128, "mean_from_the_stack_with_no_layer": -0.188}, "r2SCAN": {"vacuum_step_hafnia_less_silica_eV": -0.988, "slab_gap_eV": 4.039, "highest_filled_state_shares": {"O": 0.92, "Si": 0.0, "Hf": 0.06, "La": 0.0, "Eu": 0.02}, "lowest_empty_state_shares": {"O": 0.13, "Si": 0.0, "Hf": 0.2, "La": 0.54, "Eu": 0.12}, "threshold_shift_V": -0.382, "largest_force_left_eV_per_angstrom": 0.296, "dopants": {"Eu": {"effective_coordination_number": 5.13, "oxygen_bond_angstrom": 2.328, "share_of_its_oxygens_on_Si": 0.68, "share_of_its_oxygens_on_Hf": 0.32}, "La": {"effective_coordination_number": 4.81, "oxygen_bond_angstrom": 2.43, "share_of_its_oxygens_on_Si": 0.58, "share_of_its_oxygens_on_Hf": 0.33}}, "Si_O_Si_bridges": 37, "oxygens_on_one_Si": 21, "O_O_bonds": 0}, "structure_from_the_learned_potentials": {"cell_angstrom": [10.5, 10.5, 29.0], "elements": "O O Si O O O O Si Si O O Si O O O Si O O Si Si Si O O Si O O O Si O O Si Si O O O O O Si Si O O O Si Si O O Si O O Si O O O O O O O O O Si O Si Si O O O O Si Si O O Si Hf O O O Hf Hf O O O Hf O Hf O Hf Hf O O Hf Hf O O O O Hf O O O O Hf Hf O Hf Hf O O O O O O O O O Hf Hf Hf Hf O O O O O Hf O O Hf O O O O Hf O O O Hf Hf O O O Hf O O O La O Eu O O O O O La O Eu O Eu O O Eu Eu O Eu O", "tags": "10001011101011000110110111110011001110110101000100010101111001010000100011221212111121222222212221121212211211221112122212211111111212221122122111111111111111111111", "positions_angstrom": [[10.039, 3.156, 9.767], [0.514, 7.755, 7.915], [7.578, 5.099, 5.954], [5.448, 2.96, 7.308], [8.781, 1.132, 11.059], [6.96, 9.418, 5.736], [7.024, 9.131, 10.201], [9.97, 4.496, 10.678], [3.328, 0.117, 9.417], [1.35, 4.02, 5.369], [10.078, 7.234, 15.656], [0.034, 3.964, 6.354], [2.801, 0.382, 10.916], [8.333, 0.051, 18.073], [3.249, 5.728, 5.599], [6.077, 6.374, 8.207], [7.47, 6.648, 5.38], [9.914, 5.816, 9.719], [8.973, 1.891, 9.676], [3.808, 7.034, 6.364], [6.209, 2.76, 10.301], [5.832, 1.119, 10.52], [5.039, 7.69, 5.535], [1.526, 2.045, 14.83], [1.098, 4.619, 11.474], [7.556, 2.715, 9.38], [4.65, 9.666, 9.396], [6.548, 7.724, 10.913], [6.71, 7.757, 7.64], [0.316, 5.029, 7.545], [6.117, 10.294, 9.523], [6.554, 2.077, 14.859], [4.504, 6.445, 7.738], [2.979, 3.756, 7.44], [0.034, 1.48, 15.064], [9.989, 9.406, 13.736], [9.015, 4.416, 11.949], [4.164, 3.02, 8.265], [1.681, 6.277, 11.242], [2.443, 1.005, 13.951], [4.05, 3.232, 5.117], [1.846, 6.292, 9.597], [5.555, 2.891, 5.701], [0.887, 7.265, 16.571], [9.461, 0.794, 8.548], [3.743, 1.508, 8.673], [9.966, 0.881, 7.018], [4.908, 2.397, 14.85], [0.534, 10.145, 6.705], [2.902, 4.169, 5.849], [2.411, 9.718, 8.445], [6.266, 6.505, 9.815], [6.595, 4.036, 5.189], [6.378, 3.253, 11.821], [0.008, 2.388, 6.741], [1.6, 3.533, 14.087], [7.567, 7.17, 12.034], [3.116, 6.44, 11.946], [7.145, 1.531, 16.244], [0.559, 6.25, 8.556], [9.084, 4.483, 5.788], [3.894, 7.734, 12.663], [1.488, 8.949, 7.359], [4.933, 3.565, 9.619], [8.576, 0.774, 6.208], [6.12, 1.372, 5.526], [6.996, 5.216, 7.489], [7.029, 0.372, 6.462], [1.674, 3.247, 12.441], [2.605, 8.134, 6.473], [6.599, 0.377, 8.087], [6.583, 7.89, 6.016], [1.917, 1.949, 18.371], [0.224, 9.005, 19.966], [6.46, 5.566, 23.875], [1.541, 0.318, 22.069], [4.443, 3.73, 19.706], [2.652, 9.065, 22.351], [0.54, 3.24, 19.017], [9.318, 3.816, 21.871], [5.501, 8.807, 19.929], [1.346, 5.217, 18.644], [7.808, 6.25, 14.713], [9.158, 4.056, 19.574], [4.018, 2.068, 23.84], [1.815, 9.127, 18.641], [0.066, 0.314, 23.456], [4.071, 0.318, 21.875], [9.266, 2.067, 23.831], [2.655, 2.067, 22.36], [7.902, 5.565, 22.348], [9.265, 5.57, 23.827], [6.462, 9.061, 23.876], [0.727, 7.262, 18.269], [1.209, 2.066, 23.883], [5.317, 0.312, 23.46], [4.068, 3.815, 21.876], [0.51, 0.454, 18.351], [3.091, 0.234, 18.267], [6.787, 3.813, 22.068], [4.344, 7.114, 19.809], [5.315, 7.312, 23.454], [1.998, 6.081, 16.478], [5.316, 3.814, 23.461], [7.904, 2.064, 22.353], [8.543, 7.706, 18.056], [2.86, 5.573, 20.166], [1.538, 3.816, 22.07], [5.796, 0.133, 18.236], [5.368, 5.458, 19.464], [9.316, 7.314, 21.864], [6.788, 0.314, 22.066], [8.147, 5.704, 20.224], [2.951, 3.899, 18.16], [6.968, 1.891, 18.263], [0.063, 3.815, 23.459], [6.913, 8.94, 18.47], [2.652, 5.567, 22.354], [1.208, 5.568, 23.877], [9.32, 0.319, 21.869], [7.732, 3.777, 18.14], [4.066, 7.313, 21.87], [6.461, 2.062, 23.88], [4.468, 0.221, 19.777], [8.449, 1.994, 19.986], [2.243, 2.312, 16.299], [9.464, 0.123, 19.749], [2.964, 2.044, 20.132], [6.07, 7.573, 17.254], [4.556, 7.171, 14.03], [1.416, 8.841, 16.51], [0.063, 7.315, 23.451], [8.162, 9.065, 20.226], [1.535, 7.316, 22.059], [4.018, 9.063, 23.826], [7.902, 9.064, 22.346], [4.053, 3.517, 16.32], [2.97, 9.13, 20.298], [6.786, 7.315, 22.058], [1.21, 9.062, 23.876], [9.582, 7.206, 19.754], [9.267, 9.066, 23.821], [4.016, 5.568, 23.831], [5.19, 2.934, 17.75], [6.309, 5.337, 13.408], [5.606, 2.033, 19.998], [8.596, 2.358, 12.786], [9.836, 5.214, 17.911], [3.349, 7.705, 18.2], [2.946, 8.989, 12.905], [0.216, 5.573, 20.24], [0.574, 7.182, 11.953], [9.784, 10.021, 15.938], [5.138, 8.044, 11.658], [9.368, 7.316, 13.393], [4.936, 5.15, 15.814], [1.246, 10.287, 12.511], [3.208, 3.035, 12.076], [0.551, 2.102, 12.242], [7.95, 5.912, 16.886], [4.429, 1.39, 12.63], [6.7, 1.073, 13.591], [4.188, 7.122, 16.194], [7.376, 3.428, 14.439]]}, "structure_after_r2SCAN": {"cell_angstrom": [10.5, 10.5, 29.0], "elements": "O O Si O O O O Si Si O O Si O O O Si O O Si Si Si O O Si O O O Si O O Si Si O O O O O Si Si O O O Si Si O O Si O O Si O O O O O O O O O Si O Si Si O O O O Si Si O O Si Hf O O O Hf Hf O O O Hf O Hf O Hf Hf O O Hf Hf O O O O Hf O O O O Hf Hf O Hf Hf O O O O O O O O O Hf Hf Hf Hf O O O O O Hf O O Hf O O O O Hf O O O Hf Hf O O O Hf O O O La O Eu O O O O O La O Eu O Eu O O Eu Eu O Eu O", "tags": "10001011101011000110110111110011001110110101000100010101111001010000100011221212111121222222212221121212211211221112122212211111111212221122122111111111111111111111", "positions_angstrom": [[10.061, 3.161, 9.755], [0.514, 7.755, 7.915], [7.578, 5.099, 5.954], [5.448, 2.96, 7.308], [8.818, 1.134, 11.053], [6.96, 9.418, 5.736], [7.119, 9.115, 10.135], [10.076, 4.481, 10.688], [3.394, 0.082, 9.367], [1.35, 4.02, 5.369], [10.15, 7.057, 15.477], [0.034, 3.964, 6.354], [2.918, 0.26, 10.888], [8.425, -0.149, 17.861], [3.249, 5.728, 5.599], [6.077, 6.374, 8.207], [7.47, 6.648, 5.38], [9.964, 5.816, 9.748], [8.992, 1.895, 9.675], [3.808, 7.034, 6.364], [6.241, 2.731, 10.27], [5.862, 1.082, 10.474], [5.039, 7.69, 5.535], [1.54, 1.956, 14.638], [1.245, 4.597, 11.378], [7.581, 2.7, 9.336], [4.706, 9.627, 9.29], [6.591, 7.737, 10.862], [6.71, 7.757, 7.64], [0.316, 5.029, 7.545], [6.164, 10.258, 9.496], [6.639, 1.9, 14.733], [4.504, 6.445, 7.738], [2.979, 3.756, 7.44], [0.009, 1.434, 14.772], [9.977, 9.277, 13.62], [9.201, 4.436, 12.02], [4.164, 3.02, 8.265], [1.833, 6.251, 11.119], [2.442, 0.876, 13.817], [4.05, 3.232, 5.117], [1.918, 6.254, 9.478], [5.555, 2.891, 5.701], [0.965, 7.087, 16.372], [9.461, 0.794, 8.548], [3.743, 1.508, 8.673], [9.966, 0.881, 7.018], [4.985, 2.169, 14.734], [0.534, 10.145, 6.705], [2.902, 4.169, 5.849], [2.411, 9.718, 8.445], [6.245, 6.506, 9.808], [6.595, 4.036, 5.189], [6.448, 3.229, 11.768], [0.008, 2.388, 6.741], [1.679, 3.454, 13.93], [7.573, 7.111, 11.959], [3.298, 6.411, 11.747], [7.254, 1.27, 16.073], [0.559, 6.25, 8.556], [9.084, 4.483, 5.788], [4.023, 7.688, 12.537], [1.488, 8.949, 7.359], [4.961, 3.548, 9.604], [8.576, 0.774, 6.208], [6.12, 1.372, 5.526], [6.996, 5.216, 7.489], [7.029, 0.372, 6.462], [1.832, 3.179, 12.287], [2.605, 8.134, 6.473], [6.599, 0.377, 8.087], [6.583, 7.89, 6.016], [2.002, 1.769, 18.152], [0.313, 8.823, 19.709], [6.578, 5.377, 23.606], [1.659, 0.129, 21.8], [4.545, 3.544, 19.462], [2.77, 8.876, 22.082], [0.646, 3.066, 18.789], [9.436, 3.628, 21.601], [5.589, 8.624, 19.713], [1.45, 5.034, 18.422], [7.856, 6.102, 14.567], [9.284, 3.856, 19.35], [4.135, 1.879, 23.57], [1.901, 8.956, 18.409], [0.183, 0.126, 23.187], [4.189, 0.13, 21.606], [9.384, 1.879, 23.561], [2.773, 1.879, 22.09], [8.02, 5.376, 22.078], [9.382, 5.382, 23.557], [6.579, 8.872, 23.606], [0.819, 7.078, 18.059], [1.326, 1.877, 23.614], [5.434, 0.123, 23.191], [4.186, 3.626, 21.606], [0.595, 0.296, 18.133], [3.174, 0.061, 18.023], [6.905, 3.624, 21.799], [4.45, 6.931, 19.555], [5.433, 7.124, 23.184], [2.058, 5.879, 16.28], [5.434, 3.625, 23.192], [8.021, 1.876, 22.084], [8.627, 7.542, 17.835], [2.974, 5.392, 19.913], [1.656, 3.627, 21.8], [5.892, -0.06, 18.027], [5.458, 5.267, 19.2], [9.433, 7.126, 21.595], [6.906, 0.125, 21.796], [8.258, 5.51, 19.96], [3.051, 3.705, 17.938], [7.06, 1.7, 18.067], [0.181, 3.627, 23.189], [7.007, 8.757, 18.278], [2.77, 5.379, 22.084], [1.325, 5.379, 23.608], [9.437, 0.131, 21.599], [7.861, 3.537, 17.93], [4.184, 7.124, 21.6], [6.578, 1.873, 23.61], [4.55, 0.039, 19.53], [8.55, 1.791, 19.769], [2.255, 2.163, 16.109], [9.564, -0.068, 19.517], [3.071, 1.859, 19.89], [6.103, 7.373, 17.136], [4.744, 7.017, 13.806], [1.494, 8.663, 16.299], [0.181, 7.126, 23.181], [8.259, 8.886, 19.988], [1.652, 7.127, 21.789], [4.136, 8.875, 23.556], [8.02, 8.876, 22.076], [4.113, 3.342, 16.128], [3.067, 8.964, 20.046], [6.904, 7.126, 21.789], [1.327, 8.874, 23.606], [9.683, 7.01, 19.501], [9.385, 8.877, 23.552], [4.134, 5.379, 23.562], [5.302, 2.768, 17.514], [6.346, 5.149, 13.279], [5.701, 1.848, 19.753], [8.907, 2.252, 12.905], [9.935, 5.039, 17.721], [3.398, 7.528, 18.0], [3.047, 8.88, 12.934], [0.328, 5.392, 20.013], [0.779, 7.229, 11.818], [9.791, 9.889, 15.765], [5.202, 8.218, 11.559], [9.434, 7.097, 13.248], [4.986, 4.959, 15.585], [1.272, 10.072, 12.369], [3.375, 2.962, 11.995], [0.715, 2.046, 12.036], [7.952, 5.66, 16.731], [4.5, 1.154, 12.56], [6.836, 0.946, 13.441], [4.244, 6.981, 15.963], [7.43, 3.296, 14.424]]}, "run_times": ["melt and quench of 2 cells with the learned potential PET-MAD, 64 runs (164 atoms): 1,841 to 7,386 s each on 4 vCPUs (AMD EPYC, Intel Xeon).", "r²SCAN relaxation in VASP, 128 runs (164 atoms): 1,684 to 7,032 s each on 16 vCPUs (AMD EPYC, Intel Xeon).", "HSE06 single point in VASP, 4 runs (164 atoms): 1,469 to 5,395 s each on 16 vCPUs (AMD EPYC, Intel Xeon)."]}